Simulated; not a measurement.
{"formula": "CsBe2F5", "space_group": "P4_132", "property": "orbital make-up of the electronic states", "method": {"name": "r²SCAN, with Löwdin's projections of the states", "program": "our DFT code", "known_error": "In our tests on 61 crystals, our DFT code and VASP agreed within 0.05 eV on a centre and 1 point on a share nine times in ten, but another choice of orbitals often changes a share by 10 to 60% of itself, and typically moves a centre by 0.1 eV, or by 0.3 for an early metal's d and 0.7 for a metal's p."}, "notes": ["Our DFT code projects the states on free atoms' orbitals, made orthogonal by Löwdin's method, and our own script averages over energy, so counts and shares are approximate.", "A shell's centre is the mean energy of the middle 80% of its filled states, over all its element's atoms, and its marks are the means around their 10% and 90% points. Its count includes its share of the bonds, so a formally empty shell has one too.", "What a shell has below the lowest energy that is counted, as in the 2s bands of N, O and F, is left out, so its count can be short.", "Energies are from the valence-band top, and states are counted down to −12 eV, or −17 for Cs 5p. A shell may have gaps between its marks, so its centre is a mean and needn't be a level. Weight in a distant band can pull a mark far out, and the centre too.", "The shares of the highest filled and the lowest empty state are means over any states that are degenerate with them. Those within 0.3 eV can differ, since a flatter band nearby can outweigh that state.", "The empty d shell of Cs isn't projected on, so the other atoms' shares take in part of that weight.", "These states are calculated without spin–orbit coupling, which would split Cs 5p.", "The remaining notes are on the crystal's structure and ground state.", "The gap of a halide in r²SCAN is typically 25 to 35% too narrow, by our tests."], "caution": "Some of these results are doubtful; see the notes after them.", "structure": {"cell": {"a": 7.894}, "sites": [["Cs", "4a", 0.375, 0.375, 0.375], ["Be", "8c", 0.1052, 0.1052, 0.1052], ["F", "8c", 0.7532, 0.7532, 0.7532], ["F", "12d", 0.125, 0.0428, 0.2928]], "relaxed_in": "r²SCAN", "starting_structure": "a measured one from the Crystallography Open Database"}, "values": {"filled_shells": {"Cs 5p": {"electrons_per_atom": 5.9, "centre_eV": -3.86, "lower_mark_eV": -4.1, "upper_mark_eV": -2.9}, "F 2p": {"electrons_per_atom": 5.6, "centre_eV": -1.66, "lower_mark_eV": -4.1, "upper_mark_eV": -0.1}}, "shares_within_0.3_eV_of_the_valence_band_top_percent": {"F 2p": 97, "the rest": 3}, "shares_within_0.3_eV_of_the_conduction_band_bottom_percent": {"F 2p": 1, "the rest": 99}, "shares_of_the_highest_filled_state_percent": {"F 2p": 97, "the rest": 3}, "shares_of_the_lowest_empty_state_percent": {"the rest": 100}}, "ground_state": {"method": "r²SCAN", "program": "our DFT code", "energy_above_hull_meV_per_atom": 0, "magnetic_order": "none"}, "notes_on_the_results": {"notes": ["The highest energy at which Cs 5p holds most of the states is −3.76 eV, with no empty range between that and the next filled states.", "The rest of the states lies in shells that aren't named, such as most elements' outer s, or in no orbital, as between the atoms. At the conduction-band bottom it is so large that the named shells are a poor description. Most metals' empty p shells aren't projected on, so their neighbours' counts and shares take in part of that weight.", "The remaining notes are on the crystal's structure and ground state.", "An estimate puts this formula's other structure higher. It rests on a stored DFT result in VASP's r²SCAN+rVV10, shifted by a fit to the scale of our DFT code's r²SCAN. Only the shift depends on a structure that a learned potential relaxed."]}, "run_times": {"this_property": ["Our DFT code, r²SCAN single point with density of states (32 atoms, 4×4×4 k-mesh, 7×7×7 k-mesh for the density of states): 37 s on 16 vCPUs (AMD EPYC)."]}}